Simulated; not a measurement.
{"formula": "KCrSnSe4", "space_group": "Pm", "property": "magnetocrystalline anisotropy and orbital moments", "method": {"name": "r²SCAN with spin–orbit coupling, in the projected form, by second variation", "program": "dft", "known_error": "On insulators with first-row d³ or high-spin d⁵ ions in our tests, it missed the measured anisotropy by up to 0.35 meV per magnetic atom. On eight of those in the DFT code, second variation missed by up to 0.13 meV, which was half of that crystal's measured value, and gave the wrong sign for one with a tiny anisotropy. r²SCAN has no unique form for spins that can tilt. On 60 random magnets with small cells, in the DFT code but with older PAW data and coarser k-meshes, the spin–orbit part in its multicollinear form, which we trust less, differed from the projected form's by a median of 21%, and had the other sign for 6. In the projected form, second variation came within 10% of self-consistent runs for 56 of the 58 of those that had both."}, "notes": ["The anisotropy is for 0 K, and includes the dipolar energy. We haven't tested the orbital moments against measurements.", "An element's sites are numbered as they come in the structure.", "The remaining notes are on the crystal's structure and ground state.", "Without a U, the gap in r²SCAN+rVV10 of a compound with moments on an open d shell can be several times too narrow.", "r²SCAN+rVV10 can choose the wrong magnetic order, or give one to a crystal that really has none."], "caution": "Some of these results are doubtful; see the notes after them.", "values": {"anisotropy_constant_MJ_per_m3": 0.052, "anisotropy_energy_meV_per_magnetic_atom": 0.063, "easy_axis": "[1 0 0.03]", "hard_axis": "[0.32 0 1]", "direction_is_clear_of_the_known_error": false, "orbital_moments_μB": {"spins along [1 0 0.03]": {"Cr": -0.002, "Se1": 0.002, "Se2": 0.002, "Se3": 0.004, "Se4": 0.005}, "spins along b": {"Cr": -0.005, "Se1": 0.003, "Se2": 0.003, "Se3": 0.004, "Se4": 0.004}}}, "structure": {"cell": {"a": 6.489, "b": 3.82, "c": 8.127, "beta": 106.55}, "sites": [["K", "1a", 0, 0, 0], ["Cr", "1a", 0.1403, 0, 0.5073], ["Sn", "1b", 0.6423, 0.5, 0.5049], ["Se", "1a", 0.5284, 0, 0.6984], ["Se", "1a", 0.7535, 0, 0.3114], ["Se", "1b", 0.0559, 0.5, 0.6895], ["Se", "1b", 0.2275, 0.5, 0.3257]], "relaxed_in": "r²SCAN+rVV10", "starting_structure": "a calculated one, made by putting other elements into a structure from the Materials Project or the Crystallography Open Database and relaxing it with the learned potential PET-OMat"}, "ground_state": {"method": "r²SCAN+rVV10", "program": "dft", "energy_above_hull_meV_per_atom": 0, "magnetic_order": "antiferromagnetic"}, "notes_on_the_results": {"notes": ["In the calculated order, spins are parallel out to 3.82 Å, and opposed in all of the Cr–Cr pairs at 6.49 Å and in all at 7.53 Å. The real crystal's pattern can be another.", "Spin–orbit coupling is added to the collinear state by second variation. In r²SCAN the spin moments within atomic spheres are Cr ±2.89, Se1 ±0.05, Se2 ±0.05, Se3 ±0.08, Se4 ±0.08 μB. Without spin–orbit coupling, and on a rough k-mesh, the gap is about 0.8 eV.", "The easiest direction comes out as [1 0 0.03]. Spins along b cost 0.063 meV per magnetic atom more, and along [0.32 0 1], the hardest, 0.072. The barrier between the first two is K = 0.052 MJ/m³. In our tests on insulators semilocal functionals have missed by as much as this K, so which direction is easiest is in some doubt.", "In meV per magnetic atom, the energy along b less that along [1 0 0.03] is made of +0.099 from spin–orbit coupling in second variation and −0.036 from the dipolar fields between the atoms (without a sample's shape). Half the change in each element's spin–orbit energy is K +0.000, Cr +0.064, Sn −0.006, Se +0.037. That splits what two elements cause together equally between them, and would add up to the first part if second order were exact.", "Orbital moments are means over a site's atoms, projected on orthogonalised (Löwdin) atomic orbitals, in second variation, and positive where parallel to the atom's spin.", "The dipolar part is summed over the spin density of the run without spin–orbit coupling. It leaves out each atom's field on itself, taking an atom to be all the points that lie nearest to it. With touching spheres as the atoms, it would be −0.035 meV per magnetic atom, in place of −0.036.", "In its projected form, r²SCAN sees the spin density only along the direction that is being tested, so a tilt of the spins away from that direction has no exchange field.", "The finest k-mesh has 384 points, with a smearing of 0.05 eV. The directions are compared by their free energies at that smearing. The PAW data and the cutoff, of 528 eV, are the defaults of the DFT code."]}, "run_times": {"this_property": ["r²SCAN single point (14 atoms, 48 k-points, spin-polarised): 16 s on 8 vCPUs (Intel Xeon).", "NumPy and SciPy, dipolar sum over the spin density: 5 s on 8 vCPUs (Intel Xeon).", "r²SCAN single point with force-theorem magnetic anisotropy, continued from the converged state, 2 runs (14 atoms, 48 k-points, spin-polarised): 63 s and 3.9 min (384-point k-mesh for the non-self-consistent bands) on 8 vCPUs (Intel Xeon).", "Together these used 42 vCPU-minutes."]}}